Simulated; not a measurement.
{"formula": "V7Au", "space_group": "I4/mmm", "property": "Bader charges", "method": {"name": "r²SCAN, with Bader's analysis of the density", "program": "our DFT code", "known_error": "In our tests on over 100 crystals, our DFT code's and VASP's mean charges of an element differed by 0.01 e in the median, and by about 0.3 e at most, in perchlorates, where our DFT code's match a calculation with all the electrons."}, "notes": ["Sites are numbered by element in the order of the structure's list, and are given only where an element's atoms differ by 0.05 e or more.", "A Bader charge is not an oxidation state: in a salt it's usually smaller, and in an alloy it also counts how the atoms share the space.", "Our own script averages the atoms' charges, and gives any maximum of the density on a bond between two like atoms of a non-metal or metalloid to those atoms.", "Electrons between the atoms, as in an electride, count as an atom's unless the density has a maximum there.", "The values leave out spin–orbit coupling."], "caution": "The crystal's structure or ground state is in some doubt; see the notes after the results.", "structure": {"cell": {"a": 4.24, "c": 12.141}, "sites": [["V", "2a", 0, 0, 0], ["V", "4e", 0, 0, 0.2449], ["V", "8g", 0, 0.5, 0.1325], ["Au", "2b", 0, 0, 0.5]], "relaxed_in": "r²SCAN", "starting_structure": "a calculated one from the Alexandria database"}, "values": {"mean_charges_e": {"V": 0.27, "Au": -1.92}, "charges_of_unlike_sites_e": {"V1": 0.38, "V2": 0.07, "V3": 0.35}, "mean_basin_volumes_Å3": {"V": 12.4, "Au": 22.2}}, "ground_state": {"method": "r²SCAN", "program": "our DFT code", "energy_above_hull_meV_per_atom": 21, "magnetic_order": "antiferromagnetic", "kind_of_order_is_decided_in_this_method": false}, "notes_on_the_results": {"notes": ["The remaining notes are on the crystal's structure and ground state.", "Another structure of this formula, one built by analogy with a form of V₆AuGa, in space group Pm-3, lies 20 meV per atom below the crystal.", "The magnetic order is undecided, since the lowest states are too close to rank with confidence. DFT often gives a metal weak moments that the real one lacks, so this one's may not be real."]}, "run_times": {"this_property": ["Our DFT code, r²SCAN single point with Bader charges (8 atoms, 800 k-points, spin-polarised): 2.7 min on 4 vCPUs (AMD EPYC)."]}}